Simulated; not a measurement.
{"formula": "SrMoSiO5", "space_group": "C2/c", "property": "relaxed structure and formation energy", "method": {"name": "r²SCAN+U (U = 2.7 eV on Mo)", "program": "dft", "known_error": "On oxides and halides with a U in our tests, it missed measured formation enthalpies by 0.03 eV per atom and volumes by 1% on average. Its competing phases and elements may have used any of our builds. Put on one zero, their energies agreed within 0.13 meV per atom in nine of ten, but about one magnetic run in fifty ended in another state."}, "notes": ["The hull is built from a list of measured and predicted phases of these elements, in the same method. Most of those were relaxed by a learned potential and then loosely by DFT, which in a few left the potential's cell as it was.", "The energies of the metals with a U, and of O₂, F₂ and Cl₂, each have a shift that is fitted to measured formation enthalpies.", "A label such as O1 counts that element's sites, in the structure's order.", "The formation energy is relative to fcc Sr (ferromagnetic in r²SCAN, unlike the real metal; the moments lower that metal by about 8 meV per Sr atom), Mo's fitted energy, diamond Si and O₂'s fitted energy.", "Our list of phases has no other structure of this formula, so none was compared.", "Its gap is called direct or indirect in the zone of the magnetic cell, which is twice as large as the crystal's primitive cell and folds its bands.", "The gap in r²SCAN+U may be too narrow, but a U on Mo or W can also open a gap in a crystal that is really a metal.", "r²SCAN+U can choose the wrong magnetic order, or give one to a crystal that really has none."], "caution": "Some of these results are doubtful; see the notes after them.", "structure": {"cell": {"a": 6.795, "b": 9.088, "c": 7.295, "beta": 114.25}, "sites": [["Sr", "4e", 0, 0.3338, 0.25], ["Mo", "4a", 0, 0, 0], ["Si", "4e", 0, 0.6852, 0.25], ["O", "4e", 0, 0.0629, 0.25], ["O", "8f", 0.0975, 0.2145, 0.6197], ["O", "8f", 0.1838, 0.4258, 0.9045]], "relaxed_in": "r²SCAN+U (U = 2.7 eV on Mo)", "before_relaxation": {"source": "a calculated one from the Alexandria database", "space_group": "C2/c", "cell": {"a": 6.9, "b": 9.198, "c": 7.426, "beta": 114.59}, "sites": [["Sr", "4e", 0, 0.3329, 0.25], ["Mo", "4a", 0, 0, 0], ["Si", "4e", 0, 0.6845, 0.25], ["O", "4e", 0, 0.0671, 0.25], ["O", "8f", 0.0961, 0.2158, 0.6199], ["O", "8f", 0.1837, 0.4278, 0.9013]]}}, "values": {"formation_energy_eV_per_atom": -2.867, "energy_above_hull_meV_per_atom": 2, "band_gap_eV": 1.04, "gap_is_direct": false, "least_direct_gap_eV": 1.07, "density_g_per_cm3": 4.72, "volume_Å3_per_atom": 12.84, "magnetic_order": "antiferromagnetic", "kind_of_order_is_decided_in_this_method": true, "net_moment_μB_per_formula_unit": 0.0, "dimensions_of_bonding": 3, "is_polar": false, "nearest_neighbours_Å": {"Si–O": 1.64, "Mo–O": 1.91, "Sr–O": 2.46}, "neighbours": {"Sr": "9 O (7 at 2.46 to 2.72 and 2 at 3.35 Å) and 1 Si at 3.19 Å [2 more O at 3.67 Å]", "Mo": "6 O (2 at 1.91, 2 at 2.08 and 2 at 2.13 Å) [MoO₆ octahedron, uneven bonds, angles 87 to 93°]", "Si": "4 O at 1.64 Å [SiO₄ tetrahedron, angles 104 to 112°]", "O1": "2 Mo at 1.91 Å (145° apart) and 1 Sr at 2.46 Å", "O2": "1 Si at 1.64 Å, 1 Mo at 2.13 Å (Si–O–Mo 128°) and 2 Sr at 2.54 and 2.72 Å", "O3": "1 Si at 1.64 Å, 1 Mo at 2.08 Å (Si–O–Mo 145°) and 2 Sr at 2.54 and 3.35 Å"}, "shortest_distances_of_other_pairs_Å": {"Mo–Si": 3.39, "Sr–Mo": 3.47, "Mo–Mo": 3.65}, "lowest_mixture_of_other_formulas": [{"formula": "SrSiO3", "space_group": "C2/c", "share_of_atoms": 0.625, "formation_energy_eV_per_atom": -3.359, "structure_is_from": "the Materials Project"}, {"formula": "MoO2", "space_group": "P4_2/mnm", "share_of_atoms": 0.375, "formation_energy_eV_per_atom": -2.052, "structure_is_from": "the Materials Project"}], "energy_above_that_mixture_meV_per_atom": 2}, "notes_on_the_results": {"notes": ["DFT reaches this structure both by itself and after a learned potential has taken the relaxation's first steps. No distortion of lower symmetry was looked for, except any that an order of spins or orbitals brings, so the crystal may be unstable against one.", "Through its 9 O, Sr shares edges with 4 Sr, 4 Mo and 3 Si, and corners with 2 Mo and 2 Si. Through its 6 O, Mo shares edges with 4 Sr, and corners with 2 Sr, 2 Mo (Mo–O–Mo 145°) and 4 Si. Through its 4 O, Si shares edges with 3 Sr, and corners with 2 Sr and 4 Mo.", "Occupations of the d shells' natural orbitals, out of 1 for each spin, with U = 2.7 eV on Mo: Mo, majority 0.99, 0.91, 0.46, 0.35, 0.30 and minority 0.33, 0.28, 0.19, 0.16, 0.13.", "The electrons with a U may settle in several states, and this is the lowest that a search found in this cell."]}, "run_times": {"relaxation_and_ground_state": ["The learned potential PET-MAD, first guess at the structure, which DFT may not use (16 atoms): 12 s on 4 vCPUs (AMD EPYC).", "r²SCAN+U single point, 10 runs: from 10 s (16 atoms, 48 k-points, light settings) to 19 s (32 atoms, 16 k-points, spin-polarised, light settings) on 4 vCPUs (AMD EPYC), summing to 2.7 min.", "r²SCAN+U single point, 12 runs (spin-polarised): from 8 s (32 atoms, 24 k-points, light settings) to 68 s (32 atoms, 96 k-points) on 16 vCPUs (AMD EPYC), summing to 3.9 min.", "r²SCAN+U search for the lowest filling of the orbitals, 3 runs (spin-polarised, light settings): from 19 s (32 atoms, 8 k-points) to 88 s (16 atoms, 18 k-points) on 4 vCPUs (AMD EPYC), summing to 3.1 min.", "r²SCAN+U relaxation, 3 runs (spin-polarised): from 11 s (16 atoms, 30 k-points, 6 steps) to 29 s (32 atoms, 24 k-points, 7 steps) on 16 vCPUs (AMD EPYC), summing to 56 s.", "r²SCAN+U single point with band energies, 6 runs (32 atoms, 96 k-points, spin-polarised): from 26 s (bands at 17 k-points) to 44 s (bands at 71 k-points) on 16 vCPUs (AMD EPYC), summing to 3.1 min.", "Together these used 2.5 vCPU-hours."]}}